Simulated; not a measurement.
{"formula": "Ga7AlO12", "space_group": "P-1", "property": "self-trapping of a carrier as a small polaron", "of": {"carrier": "electron"}, "method": {"name": "r²SCAN supercell at one k-point, searched from several distortions in PBEsol, with the carrier's self-interaction avoided by taking its energy from an orbital of the distorted, neutral cell and its forces from a run with a twentieth of it", "program": "VASP 6.6.1, with our DFT code for the permittivities", "known_error": "In 34 cases in oxides and halides, of which only three were free holes, it agreed with measurement on whether a carrier traps itself."}, "notes": ["Only a few of the crystal's bonds and sites were distorted, so a trap elsewhere isn't ruled out.", "The remaining notes are on the crystal's structure and ground state.", "The gap in r²SCAN is typically 20 to 30% too narrow, by our tests."], "structure": {"cell": {"a": 7.48, "b": 7.593, "c": 8.363, "alpha": 72.73, "beta": 75.3, "gamma": 67.4}, "sites": [["Ga", "2i", 0.0273, 0.291, 0.2881], ["Ga", "2i", 0.0935, 0.0899, 0.7048], ["Ga", "2i", 0.1635, 0.6586, 0.0444], ["Ga", "2i", 0.2259, 0.4576, 0.4614], ["Ga", "2i", 0.2768, 0.0415, 0.0368], ["Ga", "2i", 0.3427, 0.8434, 0.4545], ["Ga", "2i", 0.4102, 0.4113, 0.7969], ["Al", "2i", 0.4709, 0.21, 0.2102], ["O", "2i", 0.0376, 0.3103, 0.5267], ["O", "2i", 0.0516, 0.276, 0.0557], ["O", "2i", 0.1235, 0.8831, 0.618], ["O", "2i", 0.1249, 0.8677, 0.1315], ["O", "2i", 0.197, 0.4721, 0.6954], ["O", "2i", 0.2207, 0.4358, 0.2195], ["O", "2i", 0.2924, 0.0622, 0.2753], ["O", "2i", 0.3099, 0.0189, 0.8047], ["O", "2i", 0.3752, 0.6338, 0.3697], ["O", "2i", 0.3802, 0.6229, 0.878], ["O", "2i", 0.4496, 0.2231, 0.4359], ["O", "2i", 0.4619, 0.1936, 0.9779]], "relaxed_in": "r²SCAN", "starting_structure": "an ordered model of a disordered alloy, made by putting other elements into a structure from the Materials Project or the Crystallography Open Database and relaxing it with the learned potential PET-OMat"}, "values": {"trapping_energy_eV": 0.0}, "ground_state": {"method": "r²SCAN", "program": "our DFT code", "energy_above_hull_meV_per_atom": 2, "magnetic_order": "none"}, "notes_on_the_results": {"notes": ["The supercell has 120 atoms, and its images lie 9.7 Å apart. In that cell, at one mean-value k-point, away from Γ, VASP relaxed four starting distortions with PBEsol, in which none bound the electron, and then the likeliest of them with r²SCAN. In r²SCAN, at that k-point, the undistorted cell's lowest empty orbital is 49% on Ga and 49% on O, counting only what lies within spheres about the atoms, which would miss much of it if it is s-like.", "No self-trapped electron was found. From the likeliest starting structure it spread too far to count as localised in both functionals, even when the forces that it exerts on the atoms were artificially increased. So the trapping energy is given as 0. A large polaron, wider than the cell, isn't ruled out.", "A starting distortion around a single atom was calculated for Ga, and for no other element. A lower state may have been missed, since the starting structures covered three of the seven sites of Ga."]}, "run_times": {"this_property": ["Our DFT code, r²SCAN single point (40 atoms, 3×3×3 k-mesh): 16 s on 4 vCPUs (AMD EPYC 9R45).", "Our DFT code, r²SCAN DFPT Γ-point phonons, permittivity and Born charges with their ground state (40 atoms, 3×3×3 k-mesh, further k-points of its own for the field's response): 4.3 min on 16 vCPUs (AMD EPYC).", "pydefect, finite-size charge corrections: 3 s on 4 vCPUs (AMD EPYC)."]}}